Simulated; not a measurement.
{"formula": "Fe(TeO3)F", "space_group": "P2_1/c", "property": "relaxed structure and formation energy", "method": {"name": "r²SCAN+U (U = 2.5 eV on Fe)", "program": "dft", "known_error": "On oxides and halides with a U in our tests, it missed measured formation enthalpies by 0.03 eV per atom and volumes by 1% on average. Its competing phases and elements may have used one too. Put on one zero, their energies agreed within 0.13 meV per atom in nine of ten, but about one magnetic run in fifty ended in another state."}, "notes": ["A learned potential took the relaxation's first steps, and DFT finished it. No distortion of lower symmetry was looked for, except any that an order of spins or orbitals brings, so the crystal may be unstable against one.", "The values with spin–orbit coupling rest on a further run, with no atom moved and the spins started along c. All the others leave it out.", "The hull is built from a list of measured and predicted phases of these elements, in the same method. Most of those were relaxed by a learned potential and then loosely by DFT, which in a few left the potential's cell as it was.", "The energies of the metals with a U, and of O₂, F₂ and Cl₂, each have a shift that is fitted to measured formation enthalpies.", "In our tests on fluorides of Cr and Co, the method favoured the metal's higher valence by about 0.2 eV per metal atom, which bears on the energy above the hull.", "A label such as O1 counts that element's sites, in the structure's order.", "The formation energy is relative to Fe's fitted energy, trigonal Te, O₂'s fitted energy and F₂'s fitted energy.", "Our list of phases has no other structure of this formula, so none was compared.", "In our tests on oxides, the gap in r²SCAN with a U missed measured ones by 0.5 eV on average, and was about as often too wide as too narrow.", "r²SCAN+U can choose the wrong magnetic order, or give one to a crystal that really has none."], "structure": {"cell": {"a": 5.114, "b": 5.103, "c": 12.835, "beta": 105.42}, "sites": [["Fe", "4e", 0.1102, 0.2458, 0.072], ["Te", "4e", 0.3219, 0.1921, 0.832], ["O", "4e", 0.0762, 0.0787, 0.7031], ["O", "4e", 0.1221, 0.0651, 0.929], ["O", "4e", 0.4565, 0.11, 0.1569], ["F", "4e", 0.2372, 0.5627, 0.0099]], "relaxed_in": "r²SCAN+U (U = 2.5 eV on Fe)", "before_relaxation": {"source": "a measured one from the Crystallography Open Database", "space_group": "P2_1/c", "cell": {"a": 5.067, "b": 5.055, "c": 12.755, "beta": 105.56}, "sites": [["Fe", "4e", 0.1099, 0.2455, 0.0719], ["Te", "4e", 0.321, 0.193, 0.8317], ["O", "4e", 0.0748, 0.0785, 0.7028], ["O", "4e", 0.122, 0.0665, 0.9287], ["O", "4e", 0.4561, 0.1099, 0.1567], ["F", "4e", 0.2387, 0.5638, 0.0107]]}}, "values": {"formation_energy_eV_per_atom": -1.681, "energy_above_hull_meV_per_atom": 0, "band_gap_eV": 2.67, "gap_is_direct": false, "least_direct_gap_eV": 2.75, "density_g_per_cm3": 5.15, "volume_Å3_per_atom": 13.46, "magnetic_order": "antiferromagnetic", "kind_of_order_is_decided_in_this_method": true, "net_moment_μB_per_formula_unit": 0.0, "formation_energy_with_spin_orbit_eV_per_atom": -1.672, "band_gap_with_spin_orbit_eV": 2.66, "dimensions_of_bonding": 3, "is_polar": false, "nearest_neighbours_Å": {"Te–O": 1.88, "Fe–O": 1.94, "Fe–F": 1.99}, "neighbours": {"Fe": "4 O at 1.94 to 2.07 Å and 2 F at 1.99 and 2.06 Å [FeO₄F₂ octahedron, angles 75 to 101°]", "Te": "3 O (1 at 1.88, 1 at 1.90 and 1 at 1.92 Å) [TeO₃ trigonal pyramid]", "O1": "1 Te at 1.88 Å and 1 Fe at 1.95 Å (Te–O–Fe 115°)", "O2": "1 Te at 1.92 Å and 2 Fe at 1.98 and 2.07 Å", "O3": "1 Te at 1.90 Å and 1 Fe at 1.94 Å (Te–O–Fe 140°)", "F": "2 Fe at 1.99 and 2.06 Å (105° apart)"}, "shortest_distances_of_other_pairs_Å": {"Fe–Fe": 3.14}, "lowest_mixture_of_other_formulas": [{"formula": "Fe2Te4O11", "space_group": "P2_1/c", "share_of_atoms": 0.708, "formation_energy_eV_per_atom": -1.319, "structure_is_from": "the Materials Project"}, {"formula": "FeF3", "space_group": "R-3c", "share_of_atoms": 0.222, "formation_energy_eV_per_atom": -2.638, "structure_is_from": "the Materials Project"}, {"formula": "Fe2O3", "space_group": "R-3c", "share_of_atoms": 0.069, "formation_energy_eV_per_atom": -1.703, "structure_is_from": "the Materials Project"}], "energy_above_that_mixture_meV_per_atom": -43}, "measured": ["Measured at an unlisted temperature: a = 5.067 Å, b = 5.055 Å, c = 12.755 Å and β = 105.56° (Laval et al., Acta Crystallographica C, 2008; COD 2016461). The relaxed volume is 2.6% larger. In the measured cell, the relaxed fractional coordinates put every atom within 0.02 Å of its measured place.", "Measured: volume 13.11 Å³/atom (293 K, diffraction)."], "notes_on_the_results": {"notes": ["Through its 4 O and 2 F, Fe shares edges with 2 Fe, and corners with 4 Te. Through its 3 O, Te shares corners with 4 Fe.", "The relaxed crystal is itself among the listed phases, one from the Materials Project, and the Materials Project or the COD lists a sample in its space group.", "Occupations of the d shells' natural orbitals, out of 1 for each spin, with U = 2.5 eV on Fe: Fe, majority 1.00 × 2, 0.99 × 3 and minority 0.24, 0.21, 0.11, 0.09 × 2.", "The band gap is indirect, from the zone-boundary point k = (0, 0.5, 0) to a point near k = (0.5, 0.1, −0.06). The least direct gap lies at the zone-boundary point k = (0, 0.5, 0). Here k is in the reciprocal axes of the conventional cell."]}, "run_times": {"relaxation_and_ground_state": ["The learned potential PET-OMat, first guess at the structure, which DFT may not use (24 atoms): 11 s on 4 vCPUs (AMD EPYC).", "r²SCAN+U single point, 6 runs (24 atoms, 32 k-points): from 14 s (light settings) to 29 s (spin-polarised, light settings) on 4 vCPUs (AMD EPYC), summing to 2.4 min.", "r²SCAN+U single point, 13 runs (spin-polarised): from 7 s (24 atoms, 32 k-points, light settings) to 53 s (48 atoms, 18 k-points, light settings) on 16 vCPUs, summing to 4.0 min.", "r²SCAN+U relaxation, 2 runs (24 atoms, 32 k-points, spin-polarised): 23 s (7 steps) and 30 s (6 steps) on 16 vCPUs (AMD EPYC).", "r²SCAN+U single point with band energies, 3 runs (24 atoms, spin-polarised): from 17 s (24 k-points, bands at 13 k-points) to 72 s (120 k-points, bands at 89 k-points) on 16 vCPUs (AMD EPYC), summing to 2.4 min.", "r²SCAN+U+SOC single point with band energies (24 atoms, 24 k-points, bands at 13 k-points): 2.8 min on 16 vCPUs (AMD EPYC).", "Together these used 2.8 vCPU-hours."]}}